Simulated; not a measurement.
{"step": "MoO(N(CH3)2)* → Mo(N(CH3)2)* + O*", "face": "Mo(321)", "about": "Part of a network of reactions for the thermal atomic layer deposition of Mo on itself. The slab was cut from the crystal at rev-vdW-DF2's lattice (a = 3.149 Å), and is 8.2 Å thick, with its lowest 45% of atoms held. It has narrow (110) terraces, between close-packed steps. In rev-vdW-DF2's tests of this slab with Cl, CO and an adatom, a finer k-mesh than the energies' moved an energy of adsorption by up to 0.02 eV (0.9%), a wider cell (where the site was the same) by 0.010 eV (0.5%), and more held layers by 0.007 eV (0.4%), where the percentages are of those energies' mean size.", "method": "Plane-wave PAW DFT in our DFT code. rev-vdW-DF2 made the structures and vibrations, from starts that learned potentials proposed, and r²SCAN+rVV10, optB88-vdW and RPBE are single points on those structures. optB88-vdW is close kin to rev-vdW-DF2, so their agreement shows little, and RPBE has no dispersion, so it binds large fragments too weakly. A star marks what is adsorbed. Each fragment is alone in its cell on a clean face, where a film that grows is crowded and rough. Energies are electronic, with no zero-point energy unless they say so. The slab is Mo66, with its lowest 30 atoms held, in a cell of 1.11 nm² by 25 Å, with a dipole correction. Its k-mesh is 2×2 shifted for structures and 3×3 for energies, which are extrapolated from a Gaussian smearing of 0.2 eV. Each energy had a search for lower electronic states. rev-vdW-DF2's also tested for a magnet, and the other methods have spin only where it found one. Wavenumbers are with the slab held still, so by the reduced mass the stretch of a bond to one of its atoms is too low, by up to about half where that atom is much the lighter. Reactants and products are each at their lowest found, and apart, from runs that aren't among those timed here. Atoms count as bonded within 1.22 times the sum of their covalent radii plus 0.1 Å, and hollows of different stacking aren't told apart.", "search": "The learned potential PET-MAD began 18 scans and 40 guesses with the bonds half made, and refined the lowest, which it also tried at 24 other places. Another learned potential climbed from 32 copies of the lowest tops. DFT tried 2 of the lowest paths, and a lower one may exist. Moves between sites and conformers are taken to be faster than the step. One calculator jumped between all these structures, which is the likely cause of any warning on its trajectory's energy.", "known_errors": ["Against 15 barriers of small molecules on Ru, Rh, Ir and NiAl, derived from measurements (three are those of functionals that match molecular beams, one of them RPBE), the mean absolute error was 0.41 eV (46% of the mean size) in rev-vdW-DF2, 0.50 (55%) in r²SCAN+rVV10, 0.35 (39%) in optB88-vdW and 0.16 (18%) in RPBE. On average rev-vdW-DF2 put the 7 from the gas 0.56 eV (77%) too low, the 5 splittings on the surface 0.29 eV (31%) too low and the 3 recombinations 0.28 eV (22%) too high. In rev-vdW-DF2, 29 differences between them of over 0.2 eV (0.87 on average) were 58% off, and 86% had the right sign. So rev-vdW-DF2 missed our pass mark (0.2 eV and 25%, with differences under 50% off and 85% right in sign). RPBE met it. Trends between faces are barely tested. No measured case had a halogen, a precursor or a large ligand, or was on Mo or a silicide.", "In all 26 whole reactions that were checked against tabulated enthalpies (of metal halides, carbonyls and RuO₄), all four methods put the way from the gaseous precursor to the film too far uphill, by a mean 1.6 to 1.9 eV a molecule (47% to 57% of the mean size). Their spread doesn't show this error, and how it's shared among the steps is unknown.", "A random 162 steps were searched again on PET-MAD alone, about three times as hard and from another seed. In rev-vdW-DF2 its top was over 0.1 eV lower (about 14% of a typical barrier) in 24, and that much higher in 11. Only 10 of the lower ones were converged saddles that lead to the products, and those were at most 0.5 eV lower.", "As a test of the program alone, VASP made r²SCAN+rVV10 single points on the same structures for 1099 steps of smaller fragments without spin. Its barriers differed from our DFT code's by a mean 0.004 eV (0.6% of their mean size), and by at most 0.03."], "outcome": "The top is a saddle that was converged on DFT's forces, with a negative curvature along its mode. DFT relaxations from its two sides gave the structures before and after it. Those could stop at 0.05 eV/Å, so either may be a shelf and no true minimum.", "top_above_the_reactants_eV": {"rev-vdW-DF2": 0.61, "r²SCAN+rVV10": 0.66, "optB88-vdW": 0.57, "RPBE": 0.52, "range": "0.14 eV, 24% of their mean size (0.09 eV without RPBE)"}, "reaction_energy_eV": {"rev-vdW-DF2": 0.08, "r²SCAN+rVV10": 0.04, "optB88-vdW": 0.08, "RPBE": -0.12, "range": "0.20 eV, of values near zero (0.04 eV without RPBE)", "signs": "differ, but only by RPBE's"}, "rates": {"about": "By transition-state theory, at kT/h over the highest in free energy of the top and the two sides, with no tunnelling, diffusion or count of equivalent paths. Where two fragments meet, a constant is per site, and is to be multiplied by both coverages. The adsorbate's atoms vibrate harmonically on a rigid slab, with imaginary modes and those under 50 cm⁻¹ raised to that, which understates the entropy of what is loosely bound.", "°C": [200, 300, 400], "forward": {"rev-vdW-DF2_zero_point_change_to_the_top_eV": -0.03, "rev-vdW-DF2_prefactor_over_the_top_at_300_°C_per_s": "6.9e+12", "log10_rate_constant_per_s": {"rev-vdW-DF2": [6.6, 7.7, 8.5], "r²SCAN+rVV10": [6.1, 7.3, 8.1], "optB88-vdW": [7.0, 8.0, 8.8], "RPBE": [7.5, 8.5, 9.2], "range": [1.4, 1.2, 1.1], "range_without_RPBE": [0.9, 0.7, 0.7]}}, "backward": {"rev-vdW-DF2_zero_point_change_to_the_top_eV": -0.02, "rev-vdW-DF2_prefactor_over_the_top_at_300_°C_per_s": "2.5e+12", "log10_rate_constant_per_s": {"rev-vdW-DF2": [7.0, 7.9, 8.6], "r²SCAN+rVV10": [6.0, 7.1, 7.9], "optB88-vdW": [7.4, 8.3, 8.9], "RPBE": [5.8, 7.0, 7.8], "range": [1.6, 1.3, 1.1], "range_without_RPBE": [1.4, 1.2, 1.0]}}}, "in_rev-vdW-DF2": {"apart": {"MoO(N(CH3)2)*": "Mo to 6 Mo; N to 1 Mo; O to 2 Mo", "Mo(N(CH3)2)*": "Mo to 6 Mo; N to 1 Mo", "O*": "O to 3 Mo"}, "along_the_path": {"before": {"eV_against_the_top_on_the_structures_mesh": -0.2, "parting_Mo1–O11_Å": 2.11, "bonded": "Mo to 6 Mo; N to 1 Mo; O to 2 Mo"}, "top": {"eV_against_the_top_on_the_structures_mesh": 0.0, "parting_Mo1–O11_Å": 2.69, "bonded": "Mo to 6 Mo; N to 1 Mo; O to 2 Mo"}, "after": {"eV_against_the_top_on_the_structures_mesh": -0.39, "parting_Mo1–O11_Å": 3.69, "bonded": "Mo to 6 Mo; N to 1 Mo; O to 2 Mo"}}, "at_the_top": {"bonds_to_the_slab_Å": {"Mo1–Mo(s)": [2.51, 2.54, 2.67, 2.98, 3.0, 3.2], "N6–Mo(s)": [2.24], "O11–Mo(s)": [1.96, 2.02]}, "own_bonds_Å": {"Mo1–N6": 2.14, "C2–N6": 1.48, "N6–C7": 1.47}, "bader_charge_e": -1.2, "bader_charges_e": {"Mo1": 0.4, "C2": 0.28, "N6": -1.09, "C7": 0.29, "O11": -1.06}, "work_function_eV": {"clean": 4.45, "with_it": 4.08}, "d_band_centre_of_the_bonded_atoms_when_clean_eV": -0.19, "largest_move_of_a_slab_atom_Å": 0.24, "wavenumbers_cm-1": "136i 87 100 102 145 153 182 222 246 257 272 292 395 485 535 885 995 1052 1093 1099 1174 1362 1384 1399 1408 1420 1424 2845 2851 2902 2910 2919 2931", "structure_Å": "Mo1 0.00 0.00 0.80; C2 0.58 2.30 2.59; H3 0.56 3.39 2.79; H4 0.41 1.77 3.54; H5 1.59 2.04 2.23; N6 -0.44 1.94 1.58; C7 -1.76 2.15 2.21; H8 -1.85 1.57 3.14; H9 -2.56 1.86 1.51; H10 -1.90 3.22 2.45; O11 0.35 -2.61 1.32; Mo(s) -1.07 0.30 -1.46; Mo(s) 0.97 -1.59 -1.55; Mo(s) 1.90 0.79 -0.70; Mo(s) -0.10 2.68 -0.51; Mo(s) -3.07 -0.52 0.04; Mo(s) -1.14 -2.31 0.08; Mo(s) 0.94 -4.11 0.11"}}, "run_times": ["a search for a fragment's poses with the learned potential PET-MAD (77 atoms): 477 s on 16 vCPUs (AMD EPYC).", "a search for a step's saddles with the learned potential PET-MAD (77 atoms): 436 s on 16 vCPUs (AMD EPYC).", "rev-vdW-DF2 search for a saddle and its ends in our DFT code, with the learned potential PET-MAD choosing the steps (77 atoms): 2,403 s on 16 vCPUs (Intel Xeon).", "rev-vdW-DF2 relaxation of a slab in our DFT code (66 atoms): 29 s on 16 vCPUs (AMD EPYC).", "rev-vdW-DF2 single point on a slab in our DFT code, with a search for lower electronic states, 3 runs (66 to 77 atoms): 16 to 342 s each on 16 vCPUs (AMD EPYC).", "r²SCAN+rVV10 single point on a slab in our DFT code, with a search for lower electronic states, 2 runs (66 to 77 atoms): 117 to 299 s each on 16 vCPUs (AMD EPYC, Intel Xeon).", "optB88-vdW single point on a slab in our DFT code, with a search for lower electronic states, 2 runs (66 to 77 atoms): 36 to 187 s each on 16 vCPUs (AMD EPYC, Intel Xeon).", "RPBE single point on a slab in our DFT code, with a search for lower electronic states, 2 runs (66 to 77 atoms): 34 to 44 s each on 16 vCPUs (AMD EPYC).", "searches for saddles and their ends with a learned potential, and not DFT (77 atoms): 32 s on one shared H100.", "rev-vdW-DF2 force constants of an adsorbate by finite differences in our DFT code, 2 runs (77 atoms): 513 to 1,050 s each on 16 vCPUs (AMD EPYC, Intel Xeon)."]}